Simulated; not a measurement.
{"material": "amorphous Co₄₁B₂₄P₂₀Fe₁₅", "nominal_atomic_percent": {"B": 24.0, "Co": 41.0, "Fe": 15.0, "P": 20.0}, "how_its_cells_were_made": "The learned potential PET-OMat-S 1.0 cooled 4 melts of about 100 atoms (starting temperature 2000 to 2500 K) at 56 to 69 K/ps, with its pressure corrected to DFT's, to 45% of their starting temperature, and then to 300 K in a few ps. VASP, in r²SCAN at one k-point, with collinear spin from a ferromagnetic start, then relaxed each glass's atoms and volume at 0 K. So fast a quench leaves more disorder than a real glass has, and the composition may really crystallise or unmix.", "cell": "Number 1 of 4. One cell's values scatter about the glass's.", "atoms_in_the_cell": {"B": 24, "Co": 40, "Fe": 15, "P": 20}, "structure": {"method": "A learned potential's quench, relaxed in r²SCAN by VASP.", "cubic_cell_side_angstrom": 9.911, "positions_angstrom": {"B": [[8.89, 0.88, 6.14], [9.03, 4.77, 0.0], [6.65, 1.8, 3.34], [3.16, 0.34, 8.05], [5.05, 1.97, 5.7], [7.73, 3.07, 4.34], [8.16, 7.18, 0.44], [0.29, 5.02, 8.64], [3.44, 8.94, 9.33], [1.75, 0.29, 7.06], [4.8, 2.48, 0.85], [2.79, 4.68, 1.26], [8.85, 8.01, 1.89], [2.87, 0.44, 4.27], [9.39, 9.78, 9.02], [3.12, 4.66, 4.63], [4.73, 2.44, 2.72], [2.23, 7.74, 9.42], [6.28, 9.84, 9.57], [8.37, 7.87, 7.4], [1.34, 7.15, 6.39], [3.75, 6.18, 4.01], [9.9, 6.97, 7.5], [5.71, 4.9, 5.98]], "Co": [[8.05, 9.31, 0.59], [7.5, 9.62, 3.22], [1.36, 0.59, 2.97], [5.85, 0.76, 1.56], [7.06, 6.73, 6.38], [9.87, 1.33, 0.66], [9.42, 7.21, 5.35], [5.68, 3.39, 4.4], [6.4, 3.17, 1.77], [0.13, 9.04, 7.07], [0.59, 7.94, 3.05], [4.08, 7.08, 8.76], [0.04, 7.8, 9.43], [5.03, 9.52, 8.04], [6.18, 3.13, 6.88], [1.77, 4.49, 3.01], [9.48, 6.13, 1.54], [8.24, 3.0, 0.14], [3.75, 0.94, 9.89], [4.54, 4.38, 0.23], [2.55, 8.85, 1.37], [7.02, 1.4, 5.28], [4.28, 8.25, 4.77], [0.94, 1.21, 5.49], [6.96, 7.32, 2.21], [5.7, 6.08, 4.35], [2.72, 8.39, 7.25], [0.03, 1.52, 7.91], [7.22, 5.32, 0.63], [8.85, 2.92, 6.05], [0.12, 5.1, 6.59], [3.88, 5.99, 6.2], [3.67, 3.46, 6.33], [6.02, 1.92, 9.22], [3.39, 6.53, 1.24], [5.76, 5.41, 8.0], [1.81, 6.27, 8.15], [0.78, 3.88, 0.69], [1.81, 8.85, 5.06], [4.25, 4.55, 2.8]], "Fe": [[2.97, 2.59, 4.17], [1.81, 6.3, 4.71], [9.01, 1.65, 3.76], [6.72, 7.73, 8.87], [1.52, 9.78, 9.13], [7.88, 9.05, 5.74], [3.55, 0.65, 6.11], [5.04, 8.54, 0.73], [7.65, 0.01, 7.96], [1.73, 3.76, 8.22], [8.75, 4.01, 2.53], [8.41, 6.05, 8.46], [2.93, 2.74, 1.55], [7.99, 5.04, 4.66], [4.9, 0.77, 3.97]], "P": [[3.61, 4.86, 8.13], [2.79, 7.67, 3.2], [5.16, 7.56, 6.94], [7.93, 1.46, 1.73], [7.85, 2.28, 8.03], [0.77, 2.64, 2.62], [7.43, 7.45, 4.34], [5.45, 8.75, 2.9], [5.4, 6.38, 0.4], [1.43, 6.02, 0.47], [9.63, 9.44, 4.42], [7.75, 4.71, 6.91], [6.61, 5.09, 2.72], [0.01, 5.76, 3.68], [3.48, 0.71, 2.27], [5.73, 9.68, 5.92], [1.77, 2.08, 9.56], [4.43, 1.95, 7.77], [1.29, 3.24, 6.19], [0.43, 9.26, 1.26]]}}, "density": {"method": "The volume that VASP's r²SCAN gave after the learned potential's quench.", "known_error": "Against 31 measured amorphous metals it was 3% high on average, and its root-mean-square error in a change was 9%.", "g_per_cm3": 6.95}}